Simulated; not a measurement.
{"formula": "KAlP", "space_group": "C2/m", "property": "refractive index and optical absorption", "method": {"name": "r²SCAN by independent particles, moved to HSE06's gap, without excitons, local fields, phonons or spin–orbit coupling", "program": "dft", "known_error": "In our tests on 54 crystals with direct gaps over 1.2 eV, it missed the refractive index measured below the gap by 3% on average, while Abbe numbers were about a quarter too high, and absorption near the edge was often only half the measured."}, "notes": ["The onsets share the error of HSE06's gap. In our tests on 150 semiconductors to which it gave 1 to 4 eV, HSE06 missed the measured gap by 0.3 eV on average, and was up to about 1 eV too narrow in ionic ones.", "Coordinates of k are in the reciprocal axes of the conventional cell."], "caution": "Some of these results are doubtful; see the notes after them.", "structure": {"cell": {"a": 10.508, "b": 3.911, "c": 8.041, "beta": 119.48}, "sites": [["K", "4i", 0.0685, 0, 0.3628], ["Al", "4i", 0.3511, 0, 0.9562], ["P", "4i", 0.2909, 0, 0.2161]], "relaxed_in": "r²SCAN", "starting_structure": "a calculated one from the Alexandria database"}, "values": {"refractive_index_at_long_wavelengths": 2.67, "electronic_permittivity": 7.12, "refractive_index_at_589_nm": 3.07, "refractive_index_at_589_nm_by_polarisation": {"perpendicular to the ab plane": 2.79, "along b": 3.0, "along a": 3.38}, "birefringence_at_long_wavelengths": 0.261, "birefringence_at_589_nm": 0.591, "abbe_number": null, "onset_of_direct_absorption_at_1_per_μm_eV": 2.18, "onset_above_band_gap_eV": 1.06, "onset_of_direct_absorption_at_10_per_μm_eV": 2.67, "direct_absorption_at_589_nm_per_μm": 0.41, "efficiency_of_an_ideal_solar_cell_0.5_μm_thick_by_direct_absorption_percent": 8.6}, "ground_state": {"method": "r²SCAN", "program": "dft", "energy_above_hull_meV_per_atom": 38, "magnetic_order": "none"}, "notes_on_the_results": {"notes": ["Every transition is moved up by 0.29 eV, which makes the least direct gap 1.83 eV, as in HSE06. The band gap in HSE06 is 1.11 eV, and without phonons nothing is absorbed between the two.", "The transition across r²SCAN's least direct gap, at the zone-boundary point k = (1, 0, 0), is forbidden or nearly so: its Kane energy 2|p|²/m is under 0.01 eV. The first transition at that point whose mean Kane energy is 1 eV or more lies 1.57 eV higher.", "Direct absorption that is under 1 per μm, but can still matter in a thick piece, begins at the least direct gap of 1.83 eV.", "Some polarisation reaches 1 per μm at 2.11 eV, and at 2.57 eV all of them do, a spread of 0.46 eV. The first polarisation lies perpendicular to the bc plane and the last at 19° from c, 72° apart.", "Up to 9 eV, the mean ε₂, smoothed by 0.1 eV, has a peak of 15 at 5.0 eV.", "Light of 589 nm lies above the direct gap, so the index there is the real part of a complex one, which we haven't tested and which can change fast with the wavelength. The mean index rises by 0.4486 from 656 to 486 nm, for an Abbe number of 4.6, which doesn't count, since the crystal absorbs at or near those wavelengths.", "Sunlight (AM1.5G) offers 43.9 mA/cm² above the band gap of 1.11 eV, of which a film 500 nm thick on a mirror, with no reflection at its front, absorbs 11.9 by direct transitions. With only the radiative loss of a perfect absorber with that gap, a film's efficiency would be 8.6%. With so indirect a gap a real film also absorbs with a phonon's help, as silicon does, and could be far more efficient.", "The remaining notes are on the crystal's structure and ground state.", "At its size, the gap in r²SCAN is typically 20 to 40% too narrow, by our tests, and can be under half the real one."]}, "run_times": {"this_property": ["HSE06 single point with band energies (6 atoms, 108 k-points, bands at 5 k-points): 18 s on 16 vCPUs (Intel Xeon).", "r²SCAN single point with independent-particle optics (6 atoms, 240 k-points, 45 bands, k·p interpolation between the k-points): 39 s on 4 vCPUs (Intel Xeon).", "r²SCAN single point with independent-particle optics (6 atoms, 240 k-points, 1 k-point for the optics, 11 empty bands): 13 s on 4 vCPUs (Intel Xeon).", "Together these used 8.3 vCPU-minutes."]}}